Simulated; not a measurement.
{"formula": "RbBiCl14", "space_group": "P1", "property": "spin–orbit splittings at the band edges", "method": {"name": "r²SCAN with spin–orbit coupling", "program": "dft", "known_error": "In our tests on 11 semiconductors with no atom heavier than tellurium, r²SCAN's split-off energies were typically 5% under the measured ones (in Carrier and Wei, arXiv:cond-mat/0403409), while its gaps are usually too narrow, and its spin splittings have had only one test against measurement (Sakano et al., arXiv:1205.3005)."}, "notes": ["The bands, and so the gap, were made self-consistent with spin–orbit coupling, with no atom moved.", "Coordinates of k are in the reciprocal axes of the conventional cell.", "The remaining notes are on the crystal's structure and ground state.", "The gap of a halide in r²SCAN+rVV10 is typically 25 to 35% too narrow, by our tests."], "caution": "The crystal's structure or ground state is in some doubt; see the notes after the results.", "values": {"r²SCAN_gap_without_the_coupling_eV": 2.68, "r²SCAN_gap_with_the_coupling_eV": 2.66, "valence_top_at": "near k = (0.42, 0.56, −0.04)", "conduction_bottom_at": "near k = (0.42, 0.65, 0.17)", "valence_spin_splitting_meV": 11, "valence_spin_splitting_coefficient_α_eV_Å": 0.06, "conduction_spin_splitting_meV": 22}, "structure": {"cell": {"a": 8.79, "b": 8.949, "c": 8.636, "alpha": 82.14, "beta": 64.01, "gamma": 50.38}, "sites": [["Rb", "1a", 0, 0, 0], ["Bi", "1a", 1.1018, 0.4382, 0.2612], ["Cl", "1a", 0.0993, 0.2093, 0.6086], ["Cl", "1a", 0.0522, 0.7935, 0.6556], ["Cl", "1a", -0.0881, 0.1827, 0.3931], ["Cl", "1a", 0.2963, 0.0807, 0.1028], ["Cl", "1a", 0.1476, 0.318, 0.7584], ["Cl", "1a", 0.4454, 0.3317, 0.2584], ["Cl", "1a", 0.547, 0.6206, 0.9233], ["Cl", "1a", 0.1993, 0.5037, 0.954], ["Cl", "1a", 0.5628, 0.6967, 0.6889], ["Cl", "1a", 0.7477, 0.9033, -0.1469], ["Cl", "1a", 0.6203, 0.748, 0.3169], ["Cl", "1a", 0.4897, 0.6259, 0.3011], ["Cl", "1a", 0.8541, 0.8323, 0.3529], ["Cl", "1a", 0.6256, 0.2816, 0.6127]], "relaxed_in": "r²SCAN+rVV10", "starting_structure": "a calculated one from the Alexandria database"}, "ground_state": {"method": "r²SCAN+rVV10", "program": "dft", "energy_above_hull_meV_per_atom": 47, "magnetic_order": "none"}, "notes_on_the_results": {"notes": ["Without the coupling, neither edge is a threefold level that lies clear of the other bands, so no split-off energy is given.", "Spins at the valence edge: the band's two branches lie 11 meV apart. The edge lies 0.123 Å⁻¹ from the zone-boundary point k = (0.5, 0.5, 0), where time reversal makes them meet, and 4.9 meV higher than the band there. Near that point they part by 2αk, with a linear coefficient α of 0.06 eV Å roughly along [2 −1 0] and next to nothing across it. The spins keep mostly to one axis, roughly along [2 −1 −2]. Their component along it makes up 95% of their squared length, with each direction of k weighted by its splitting squared. Rashba's pattern makes up 46% of the spins' squared length, with the same weights.", "Spins at the conduction edge: the band's two branches lie 22 meV apart, with their spins along [2 1 2]. The edge is a valley away from the k-points at which time reversal makes them meet, so it has no linear coefficient. Of such points the band comes nearest to the edge at the zone-boundary point k = (0.5, 0.5, 0), 7.1 meV higher, near which its branches part by 2αk, with α of 0.13 eV Å roughly along [3 1 0] and next to nothing across it.", "The remaining notes are on the crystal's structure and ground state.", "The crystal's relaxation moved far from the starting structure."]}, "run_times": {"this_property": ["r²SCAN single point (16 atoms, 3×3×3 k-mesh): 31 s on 4 vCPUs (Intel Xeon).", "r²SCAN single point (16 atoms, 100 k-points): 37 s on 16 vCPUs (Intel Xeon).", "r²SCAN single point with band energies, 3 runs (16 atoms, 3×3×3 k-mesh): from 13 s (bands at 30 k-points) to 24 s (bands at 53 k-points) on 16 vCPUs (Intel Xeon), summing to 59 s.", "r²SCAN+SOC single point with band energies (16 atoms, 3×3×3 k-mesh, with a search for the band edges over many further k-points): 60 s on 16 vCPUs (AMD EPYC).", "Together these used 44 vCPU-minutes."]}}